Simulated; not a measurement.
{"material": "amorphous Hf₇₁Si₂₉ oxynitride with 43% N", "family": "amorphous high-κ oxides", "design": {"base": "Hf", "second": "Si", "second_percent": 29, "third": null, "third_percent": 0, "fourth": null, "fourth_percent": 0, "nitrogen": 43}, "nominal_atomic_percent": {"Hf": 26.83, "N": 26.75, "O": 35.46, "Si": 10.96}, "method": "One cell of this glass, which learned potentials quenched from the melt and DFT then relaxed. One cell's values scatter about the glass's. Springs kept the hot anions from pairing. So fast a quench leaves more disorder than a real glass has, and the composition may really crystallise or unmix. VASP then calculated the cells in r²SCAN+rVV10 at one k-point, without spin. A cell counts as relaxed if no force is over 0.15 eV/Å. A learned potential proposes how the ions follow a strain or a field, and directions in which it slides are pinned. That can leave one cell's modulus a fifth too high. The moduli are Voigt's averages, an upper bound. Neighbours are counted within 1.32 times the cation's usual distance to its three nearest anions, and their means are over the cations. The mean bond length averages each kind of bond's median. The formation energy is from the elements' crystals and molecules, whose runs had their own cutoff and k-meshes, with no correction. The electrons' responses are plain r²SCAN's. The spectrum is of independent electrons on a finer mesh, with the empty bands raised by HSE06's shift. Tauc's line is fitted where α is 30,000 to 200,000 per cm, and no gap is given where it ends well below the cells' lowest transitions. The index is at 633 nm, from ε∞ in a finite field, with that spectrum's dispersion.", "check_against_measurements": {"summary": "Against measurements on dense films and bulk glasses of oxides and oxynitrides, this method's mean error, and its root-mean-square error in a change, were: density 1% low and 5% (45 cases); Young's modulus 18% low and 21% (29 cases); index 1% high and 3% (34 cases); dielectric constant κ 3% low and 37% (76 cases); Tauc gap 13% low and 23% (31 cases, and 1 with no value). Over amorphous materials of all sorts, they were 1% high and 2% for 50 bond lengths, and 1% high and 13% for 53 coordination numbers. No formation energy or thermal conductivity was compared.", "properties": {"density": {"bar": "met", "least_change_taken_as_resolved": "12%"}, "Young's modulus": {"bar": "missed, with an error in a change of 21% (23% among films), against a bar of 11% and 64% for predicting no change", "least_change_taken_as_resolved": "26%"}, "refractive index": {"bar": "missed, with an error in a change of 4.1% among films, against a bar of 3.5% and 19% for predicting no change", "least_change_taken_as_resolved": "7%"}, "dielectric constant κ": {"bar": "missed, with an error in a change of 37% (45% among films), against a bar of 15% and 90% for predicting no change", "least_change_taken_as_resolved": "57%"}, "Tauc gap": {"bar": "missed, with an error in a change of 23%, against a bar of 9% and 39% for predicting no change", "least_change_taken_as_resolved": "26%"}, "mean bond length": {"bar": "missed, with an error in a change of 2.7% among films, against a bar of 2% and 22% for predicting no change", "least_change_taken_as_resolved": "4%"}, "mean coordination number": {"bar": "missed, with an error in a change of 13% (15% among films), against a bar of 10% and 69% for predicting no change", "least_change_taken_as_resolved": "17%"}}}, "atoms_in_the_cell": {"Hf": 26, "N": 26, "O": 35, "Si": 11}, "density_g_per_cm3": 8.13, "youngs_modulus_gpa": 172.585, "mean_coordination": 5.541, "mean_bond_length_angstrom": 2.044, "formation_energy_ev_per_atom": -2.616, "static_dielectric_constant": 16.567, "refractive_index": 2.235, "tauc_gap_ev": 3.904, "bulk_modulus_gpa": 140.261, "shear_modulus_gpa": 66.639, "electronic_dielectric_constant": 4.778, "hse06_gap_between_levels_at_gamma_ev": 4.088, "failures": [], "structure_from_the_learned_potential": {"cubic_cell_side_angstrom": 10.664, "positions_angstrom": {"Hf": [[2.245, 7.806, 0.209], [10.537, 4.119, 7.102], [5.493, 7.009, 5.365], [2.582, 1.81, 2.157], [9.632, 1.147, 5.787], [3.366, 9.183, 7.298], [2.324, 1.502, 5.337], [2.415, 6.101, 7.551], [5.505, 1.601, 7.237], [9.313, 8.631, 0.1], [3.739, 9.341, 2.653], [0.665, 6.793, 2.965], [8.595, 0.886, 9.22], [0.829, 9.948, 3.485], [6.217, 0.596, 1.18], [9.01, 5.735, 1.219], [8.024, 9.282, 7.135], [0.312, 3.416, 3.611], [2.444, 2.203, 8.457], [9.237, 0.9, 2.169], [7.423, 6.68, 9.095], [6.015, 4.406, 1.716], [6.042, 10.272, 4.639], [0.77, 10.076, 8.722], [1.339, 4.43, 0.001], [7.828, 8.452, 2.694]], "N": [[2.847, 0.212, 3.749], [3.082, 9.373, 9.335], [9.581, 7.627, 1.991], [7.406, 5.848, 5.167], [8.778, 2.935, 8.909], [9.085, 2.12, 3.899], [4.376, 1.432, 9.232], [6.994, 3.792, 3.433], [8.493, 5.304, 7.674], [5.679, 9.866, 10.333], [0.599, 2.773, 5.701], [5.462, 6.877, 9.682], [1.275, 3.999, 8.528], [7.429, 4.665, 0.222], [2.75, 6.067, 9.69], [2.883, 3.009, 3.962], [5.322, 2.569, 1.091], [9.668, 5.056, 3.313], [6.83, 7.444, 7.162], [1.519, 8.205, 7.249], [3.705, 0.273, 1.115], [8.088, 1.804, 0.543], [9.331, 7.788, 6.48], [1.849, 8.447, 2.266], [9.72, 0.02, 7.627], [0.605, 1.148, 2.432]], "O": [[9.939, 4.028, 0.372], [4.72, 4.176, 9.461], [7.369, 6.153, 2.573], [1.706, 5.313, 3.922], [0.573, 8.438, 10.003], [6.963, 0.998, 3.102], [4.453, 5.561, 4.296], [9.232, 6.653, 10.113], [4.22, 8.059, 1.016], [4.968, 10.341, 6.441], [6.286, 1.79, 5.265], [0.617, 0.165, 5.252], [7.062, 7.798, 0.783], [9.423, 9.887, 3.341], [5.82, 9.67, 2.593], [6.348, 3.37, 7.578], [2.832, 2.945, 10.624], [6.972, 8.437, 4.564], [9.949, 10.5, 10.314], [1.003, 6.158, 1.016], [1.359, 3.55, 1.843], [2.966, 4.796, 6.197], [8.097, 8.707, 9.134], [8.751, 3.004, 6.418], [4.389, 5.359, 1.078], [8.061, 9.987, 1.292], [4.028, 7.237, 6.9], [0.551, 5.948, 6.506], [4.478, 8.616, 4.51], [7.023, 0.468, 8.081], [0.608, 7.991, 4.642], [2.208, 0.314, 7.267], [3.646, 2.258, 6.716], [7.917, 10.558, 5.549], [1.254, 1.138, 9.504]], "Si": [[7.977, 5.144, 3.789], [4.367, 5.666, 10.126], [0.306, 7.61, 6.215], [4.468, 2.791, 10.33], [8.143, 6.533, 6.477], [7.346, 2.299, 4.059], [8.474, 3.343, 10.544], [5.608, 8.213, 0.103], [7.898, 3.687, 7.647], [3.107, 4.64, 4.563], [4.093, 10.534, 10.141]]}}, "structure_relaxed_by_dft": {"cubic_cell_side_angstrom": 10.626, "positions_angstrom": {"Hf": [[2.208, 7.769, 0.211], [10.48, 4.099, 7.09], [5.462, 6.982, 5.358], [2.614, 1.808, 2.152], [9.6, 1.12, 5.751], [3.362, 9.142, 7.279], [2.334, 1.472, 5.335], [2.384, 6.068, 7.523], [5.491, 1.6, 7.211], [9.277, 8.612, 0.108], [3.74, 9.274, 2.645], [0.667, 6.751, 2.978], [8.568, 0.865, 9.189], [0.829, 9.905, 3.475], [6.183, 0.594, 1.175], [9.018, 5.712, 1.214], [7.918, 9.244, 7.105], [0.324, 3.38, 3.604], [2.445, 2.221, 8.425], [9.214, 0.896, 2.14], [7.412, 6.644, 9.099], [5.979, 4.443, 1.717], [6.007, 10.27, 4.606], [0.769, 10.047, 8.684], [1.34, 4.402, 0.017], [7.775, 8.403, 2.691]], "N": [[2.865, 0.202, 3.721], [3.043, 9.347, 9.316], [9.548, 7.613, 1.992], [7.373, 5.826, 5.158], [8.775, 2.924, 8.856], [9.055, 2.126, 3.866], [4.382, 1.425, 9.2], [6.967, 3.787, 3.406], [8.471, 5.284, 7.653], [5.667, 9.823, 10.278], [0.604, 2.746, 5.693], [5.434, 6.842, 9.635], [1.279, 4.016, 8.494], [7.409, 4.673, 0.205], [2.716, 6.041, 9.657], [2.908, 2.979, 3.96], [5.304, 2.591, 1.109], [9.648, 5.041, 3.315], [6.784, 7.406, 7.154], [1.51, 8.18, 7.222], [3.737, 0.279, 1.117], [8.031, 1.804, 0.525], [9.278, 7.778, 6.466], [1.842, 8.403, 2.255], [9.676, 0.016, 7.594], [0.613, 1.159, 2.433]], "O": [[9.911, 3.974, 0.392], [4.697, 4.162, 9.423], [7.348, 6.146, 2.568], [1.702, 5.27, 3.919], [0.565, 8.407, 9.958], [6.916, 1.001, 3.089], [4.455, 5.533, 4.247], [9.227, 6.635, 10.082], [4.195, 8.027, 0.992], [4.963, 10.287, 6.421], [6.241, 1.792, 5.239], [0.639, 0.145, 5.244], [7.048, 7.753, 0.746], [9.388, 9.874, 3.328], [5.82, 9.606, 2.579], [6.313, 3.368, 7.563], [2.823, 2.925, 10.557], [6.945, 8.436, 4.582], [9.933, 10.48, 10.301], [0.946, 6.12, 1.024], [1.407, 3.538, 1.847], [2.969, 4.776, 6.173], [8.068, 8.683, 9.093], [8.697, 2.979, 6.366], [4.33, 5.35, 1.075], [8.024, 9.948, 1.276], [4.009, 7.205, 6.888], [0.527, 5.924, 6.474], [4.446, 8.565, 4.487], [6.999, 0.468, 8.045], [0.599, 7.967, 4.626], [2.221, 0.316, 7.248], [3.645, 2.251, 6.699], [7.879, 10.556, 5.525], [1.225, 1.168, 9.454]], "Si": [[7.954, 5.126, 3.787], [4.328, 5.65, 10.08], [0.283, 7.592, 6.204], [4.465, 2.779, 10.301], [8.109, 6.516, 6.466], [7.32, 2.305, 4.043], [8.438, 3.334, 10.49], [5.584, 8.18, 0.079], [7.868, 3.674, 7.608], [3.112, 4.606, 4.542], [4.08, 10.493, 10.101]]}}, "run_times": ["melt and quench on the learned potential PET-MAD-S 1.6 (with VASP's single points, to correct its pressure), 6 runs (98 to 103 atoms): 4,987 to 12,301 s each on 4 vCPUs (AMD EPYC).", "r²SCAN+rVV10 relaxation in VASP, 6 runs (98 to 103 atoms): 270 to 1,032 s each on 16 vCPUs (AMD EPYC, Intel Xeon).", "r²SCAN response to a field in VASP, 4 runs (98 to 103 atoms): 742 to 1,768 s each on 16 vCPUs (AMD EPYC, Intel Xeon).", "r²SCAN+rVV10 force constants in VASP, 4 runs (98 to 103 atoms): 630 to 829 s each on 16 vCPUs (AMD EPYC).", "r²SCAN+rVV10 elastic constants in VASP, 6 runs (98 to 103 atoms): 851 to 1,272 s each on 16 vCPUs (AMD EPYC, Intel Xeon).", "HSE06 levels in VASP, 4 runs (98 to 103 atoms): 139 to 228 s each on 16 vCPUs (AMD EPYC, Intel Xeon).", "r²SCAN optical spectrum in VASP, 4 runs (98 to 103 atoms): 401 to 884 s each on 16 vCPUs (AMD EPYC, Intel Xeon)."]}